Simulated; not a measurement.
{"formula": "HoVO4", "space_group": "I4_1/amd", "property": "Seebeck coefficient against doping and temperature", "of": {"carriers": "holes"}, "method": {"name": "Boltzmann equation at a constant relaxation time, on r²SCAN's bands with spin–orbit coupling", "program": "VASP 6.6.1 and BoltzTraP2 26.3.1", "known_error": "In our only tests with gaps over 1 eV in r²SCAN, on three oxides and TiCoSb, whose gaps reach 2.2 eV, it fell short of all 14 measured coefficients, typically by a third."}, "notes": ["The bands are VASP's, with its own PAW files, since our DFT code can't give spin–orbit coupling with the PAW files that we made to hold 4f in the core. So their gap without the coupling can differ from the ground state's.", "BoltzTraP2 interpolated the bands from 112 k-points that symmetry leaves distinct, and misses further points near the edges by about 1 meV.", "Each mass is that of one parabolic band with as many holes and the same conductivity or Seebeck coefficient.", "The values without an axis are for grains of all orientations side by side.", "While one sign of carrier conducts, the coefficient depends on how the relaxation time changes with energy, and not on its length. The second set of values has scattering in proportion to the density of states, which in doped crystals missed measurements by more, nearly always falling short, and sometimes had the wrong sign.", "Doping only moves the Fermi level in the static crystal's bands, which is crude at 10²¹ per cm³. Phonon drag and polarons are left out, and whether the crystal can be so doped or so heated isn't calculated.", "The remaining notes are on the crystal's structure and ground state.", "Ho is calculated as trivalent, with its 4f electrons held in the core, so their moment and levels are left out. Its PAW file is pslibrary's, regenerated with an added f projector that was set by agreement with VASP.", "The gap in r²SCAN is usually too narrow, but the 4f levels that are left out, above all Pr's and Tb's, can really lie inside a wide gap, and make the real one narrower still."], "caution": "Some of these results are doubtful; see the notes after them.", "structure": {"origin_choice": 2, "cell": {"a": 7.09, "c": 6.25}, "sites": [["Ho", "4a", 0, 0.75, 0.125], ["V", "4b", 0, 0.25, 0.375], ["O", "16h", 0, 0.0653, 0.2001]], "relaxed_in": "r²SCAN", "starting_structure": "a measured one from the Crystallography Open Database"}, "values": {"net_doping_per_cm3": [1e+18, 1e+19, 1e+20, 1e+21], "seebeck_coefficient_microvolt_per_K": {"300 K": [720, 522, 325, 147], "600 K": [824, 626, 428, 239], "900 K": [875, 677, 479, 284]}, "seebeck_coefficient_with_scattering_by_density_of_states_microvolt_per_K": {"300 K": [674, 475, 279, 99], "600 K": [762, 563, 366, 179], "900 K": [821, 623, 425, 234]}, "seebeck_coefficient_by_axis_microvolt_per_K": {"a": {"300 K": [711, 512, 316, 139], "600 K": [814, 616, 419, 231], "900 K": [869, 671, 473, 278]}, "c": {"300 K": [757, 558, 360, 172], "600 K": [851, 653, 455, 260], "900 K": [891, 692, 494, 296]}}, "conductivity_over_relaxation_time_1e18_per_ohm_m_s": {"300 K": [0.0068, 0.068, 0.68, 6.8], "600 K": [0.0068, 0.068, 0.68, 6.7], "900 K": [0.0066, 0.066, 0.66, 6.6]}, "conductivity_over_relaxation_time_by_axis_1e18_per_ohm_m_s": {"a": {"300 K": [0.0081, 0.081, 0.8, 7.7], "600 K": [0.0074, 0.074, 0.74, 7.2], "900 K": [0.007, 0.07, 0.7, 6.9]}, "c": {"300 K": [0.0042, 0.042, 0.43, 5.1], "600 K": [0.0054, 0.054, 0.54, 5.8], "900 K": [0.0058, 0.058, 0.59, 6.0]}}, "fermi_level_below_the_valence_band_top_eV": {"300 K": [-0.15, -0.09, -0.03, 0.05], "600 K": [-0.36, -0.24, -0.12, 0.01], "900 K": [-0.59, -0.41, -0.23, -0.05]}, "conductivity_mass_in_electron_masses": {"300 K": [4.2, 4.2, 4.2, 4.1], "600 K": [4.2, 4.2, 4.2, 4.2], "900 K": [4.3, 4.3, 4.3, 4.3]}, "seebeck_mass_in_electron_masses": {"300 K": [5.8, 5.8, 5.8, 5.9], "600 K": [6.5, 6.5, 6.5, 6.7], "900 K": [6.4, 6.4, 6.4, 6.4]}, "highest_power_factor_over_relaxation_time_1e10_W_per_m_K2_s": {"300 K": 15, "600 K": 39, "900 K": 53}, "doping_at_that_power_factor_per_cm3": {"300 K": 1e+21, "600 K": 1e+21, "900 K": 1e+21}, "seebeck_coefficient_at_that_power_factor_microvolt_per_K": {"300 K": 147, "600 K": 239, "900 K": 284}, "gap_of_these_bands_eV": 3.33}, "ground_state": {"method": "r²SCAN", "program": "our DFT code", "energy_above_hull_meV_per_atom": 0, "magnetic_order_without_4f_moments": "none"}, "notes_on_the_results": {"notes": ["The bands have a gap of 3.33 eV, against a gap of 3.33 eV without spin–orbit coupling. The 4f electrons of Ho are held in the core. That leaves out their moments, which would scatter the carriers, and their levels, which may lie in the gap and trap them.", "Within 0.3 eV of their top, the valence bands have maxima at Γ (one valley), at a point near k = (0, 0, 0.38) (2 valleys, 0.14 eV lower) and at a point near k = (0, 0, 0.4) (2 valleys, 0.18 eV lower). Here k is in the reciprocal axes of the conventional cell. Valleys with a barrier of under 15 meV between them count as one.", "The highest power factor is sought among the dopings of 10¹⁷ to 10²¹ per cm³ that give the coefficient the carriers' own sign, and leave the Fermi level within 0.5 eV of the gap. At 300, 600 and 900 K it is still rising at one of those limits.", "The remaining notes are on the crystal's structure and ground state.", "Only estimates put some other structures of this formula higher, so one may still be lower. They rest partly on a stored DFT result in our DFT code's r²SCAN+rVV10, shifted by a fit to the scale of our DFT code's r²SCAN, and partly on structures that a learned potential relaxed, and DFT didn't."]}, "run_times": {"this_property": ["VASP, r²SCAN single point, 2 runs (12 atoms): 43 s (3×3×3 k-mesh, light settings) and 2.5 min (5×5×5 k-mesh) on 4 vCPUs.", "VASP, r²SCAN single point with band energies (12 atoms, 4×4×4 k-mesh, bands at 79 k-points): 9.6 min on 4 vCPUs (AMD EPYC).", "VASP, r²SCAN+SOC single point with band energies, 2 runs (12 atoms, 4×4×4 k-mesh): 13 min (bands at 36 k-points) and 28 min (bands at 104 k-points) on 16 vCPUs (AMD EPYC).", "BoltzTraP2, band interpolation and Boltzmann transport (12 atoms, 12 bands, 112 irreducible k-points): 7 s on 4 vCPUs (Intel Xeon).", "BoltzTraP2, band interpolation and search for valleys (12 atoms, 12 bands, 112 irreducible k-points): 3 s on 4 vCPUs (Intel Xeon).", "Together these used 12 vCPU-hours."]}}